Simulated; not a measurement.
{"conductor": "Al3Hf (D022)", "space_group": "I4/mmm (139)", "shape": "a free-standing wire along [001]", "atoms_in_the_bare_cut's_repeat": "Al18Hf6", "nominal_diameter_nm_at_r²SCAN's_lattice": 0.77, "series": ["The wires of Al3Hf (D022) along [001]", "Conductors' bare wires of about 0.8 nm in diameter"], "about": "The ballistic conductance counts the channels that are open along the current, with the atoms at rest. It's the most that this perfect periodic structure could pass, with ideal contacts, and isn't a resistivity: a real line conducts far less once it's longer than a mean free path, and roughness can scatter its surface's states most.", "method": "Plane-wave PAW DFT in VASP, in r²SCAN, PBEsol, RPBE and PBEsol+SOC, at 450 eV, with the datasets Al and Hf_pv, about 11 Å of vacuum and no dipole correction. The structure is r²SCAN's, and in PBEsol and RPBE it's scaled evenly to that method's own bulk volume, without being relaxed again. PBEsol+SOC adds spin–orbit coupling to PBEsol's converged potential, without further self-consistency. The self-consistent run, which gives the work function, has a Gaussian smearing of 0.06 eV, and k-points that span 60 Å or more. In its fixed potential we took the bands and their slopes at 24 k-points in r²SCAN, on a mesh that is 3 times as fine near the Fermi level. Our own script then continued each level linearly across its cell of that mesh, found the chemical potential at 300 K, and averaged the number of open channels over the electrons' energies. The bulk's values are calculated likewise, along the same direction. The nominal diameter and cross-section are those of a cylinder that holds the conductor's atoms at the bulk's mean volume for an atom. The excess energy is at 0 K, over as much of the bulk crystal as its atoms make. 1 fΩ m² is 10⁻¹⁵ Ω m², and one quantum is 77.5 µS.", "structure_found_by": "Of the round cuts of about this diameter through the crystal, we took the one that breaks the fewest bonds for its girth and keeps near the formula, by a count of bonds and not by DFT. It keeps r²SCAN's bulk lattice along its axis, in the shortest repeat. PBEsol relaxed all its atoms, both as cut and from a shaken start with no symmetry. The shaken one ended 2.420 eV lower, and r²SCAN then relaxed that. Longer repeats and other packings weren't searched, so it needn't be the lowest form, and a real wire might reconstruct or break up. r²SCAN's relaxation has 0.1 eV of smearing, and k-points that span 80 Å or more. With those it also tried a start with parallel moments and one with mixed signs. The cell is 0.007 eV lower with moments, so it was relaxed again with them, and the other methods start from those. Each method's final run also started from larger moments, whose state is taken, with no further relaxation, if it's over 3 meV lower. r²SCAN was also searched again with its final run's settings, from parallel and mixed moments, and the lowest settled state is taken if it's over 3 meV lower, in that method alone and with no further relaxation. Another magnetic order may be lower still.", "tests": "Our sums gave free electrons' exact conductance within 1% in one, two and three dimensions, but they can miscount at a node or a small gap, usually upwards, unless the mesh there is very fine. Several metals' bulk conductances are within about 1% of those that a second code, our DFT code, gave by another method, and CoSi's and CuAl2's within 3%. A finer mesh moved most tested bulks' by at most about 1%. In six wires, of Cu, Ru, Mo, NiAl, CoSi and NbAs, a cutoff of 600 eV, 5 Å more vacuum or denser k-points in the self-consistent run moved r²SCAN's conductance by at most 1.3%, its excess energy by 0.2% and its work function by 0.09 eV (2%). Two other settings matter more. ", "lab_check": "The conductance hasn't been checked against measurements. The work functions missed our check, on 24 clean faces of ten elements, in films of 1.5 nm or more, against Derry, Kern and Worth's recommended values (as arXiv:1902.07811 quotes them). On average r²SCAN's were 0.28 eV (5.9%) off, PBEsol's 0.20 eV (4.2%) and RPBE's 0.41 eV (8.7%), mostly too low, where our mark was 5%. Their changes between faces were 38 to 43% off, against a mark of 35%, though about 89% had the right sign.", "doubts": ["Some of these results are doubtful; see the notes after them."], "results": {"r²SCAN": {"ballistic_conductance_along": {"[001]": {"in_quanta_of_2e2_over_h": 1.73, "per_area_of_the_cross_section_per_fOhm_m2": 0.291, "the_bulk's_per_fOhm_m2": 0.474, "over_the_bulk's": 0.614, "quanta_with_the_chemical_potential_shifted_by_eV": {"-0.2": 1.78, "-0.1": 2.3, "+0.1": 1.18, "+0.2": 1.51}, "percent_in_the_up_spin": 58, "conductivity_over_the_bulk's_if_all_states_had_one_lifetime": 0.273}}, "density_of_states_at_the_chemical_potential_per_eV_and_atom_of_the_conductor": 0.418, "the_bulk's_density_of_states": 0.289, "work_function_eV": 3.78, "excess_energy_eV_per_atom": 1.085, "excess_energy_per_nominal_surface_J_m2": 1.96, "moments_in_the_atoms'_spheres_muB": {"least": 0.0, "most": 0.14, "sum": 0.52}}, "PBEsol": {"lengths_scaled_by": 0.999, "ballistic_conductance_along": {"[001]": {"in_quanta_of_2e2_over_h": 3.01, "per_area_of_the_cross_section_per_fOhm_m2": 0.507, "the_bulk's_per_fOhm_m2": 0.474, "over_the_bulk's": 1.07, "quanta_with_the_chemical_potential_shifted_by_eV": {"-0.2": 1.95, "-0.1": 2.08, "+0.1": 1.31, "+0.2": 1.36}, "conductivity_over_the_bulk's_if_all_states_had_one_lifetime": 0.447}}, "density_of_states_at_the_chemical_potential_per_eV_and_atom_of_the_conductor": 0.874, "the_bulk's_density_of_states": 0.31, "work_function_eV": 3.78, "excess_energy_eV_per_atom": 1.113, "excess_energy_per_nominal_surface_J_m2": 2.01, "moments_in_the_atoms'_spheres_muB": "none"}, "RPBE": {"lengths_scaled_by": 1.0134, "ballistic_conductance_along": {"[001]": {"in_quanta_of_2e2_over_h": 2.5, "per_area_of_the_cross_section_per_fOhm_m2": 0.41, "the_bulk's_per_fOhm_m2": 0.463, "over_the_bulk's": 0.886, "quanta_with_the_chemical_potential_shifted_by_eV": {"-0.2": 1.89, "-0.1": 2.04, "+0.1": 1.13, "+0.2": 1.25}, "conductivity_over_the_bulk's_if_all_states_had_one_lifetime": 0.335}}, "density_of_states_at_the_chemical_potential_per_eV_and_atom_of_the_conductor": 0.815, "the_bulk's_density_of_states": 0.316, "work_function_eV": 3.67, "excess_energy_eV_per_atom": 0.941, "excess_energy_per_nominal_surface_J_m2": 1.66, "moments_in_the_atoms'_spheres_muB": "none"}, "PBEsol+SOC": {"lengths_scaled_by": 0.999, "ballistic_conductance_along": {"[001]": {"in_quanta_of_2e2_over_h": 2.45, "per_area_of_the_cross_section_per_fOhm_m2": 0.412, "the_bulk's_per_fOhm_m2": 0.471, "over_the_bulk's": 0.875, "quanta_with_the_chemical_potential_shifted_by_eV": {"-0.2": 1.84, "-0.1": 2.01, "+0.1": 1.18, "+0.2": 1.26}, "conductivity_over_the_bulk's_if_all_states_had_one_lifetime": 0.344}}, "density_of_states_at_the_chemical_potential_per_eV_and_atom_of_the_conductor": 0.847, "the_bulk's_density_of_states": 0.309}}, "agreement_on_the_conductance_per_area": {"[001]": {"range_across_methods_as_percent_of_their_mean": 53, "it_is": "above the bulk's in some methods, and below it in others"}}, "inside_the_wire": {"about": "In r²SCAN. The shares of the conductance along [001] weigh each state by its projections on the atoms' spheres, which favour d orbitals.", "a_bond_joins_atoms_of_the_ideal_cut_within_A": 3.33, "percent_of_the_bulk's_bonds_lost": 36, "mean_change_in_a_bond's_length_percent": 1.3, "widest_distance_across_between_nuclei_A": 6.9, "percent_of_atoms_that_lost_a_bond": 100, "percent_of_the_conductance_on_those": 100}, "structure_in_r²SCAN": {"repeat_A": [[8.849, 0.0, 0.0]], "currents'_directions": {"[001]": [1.0, 0.0, 0.0]}, "atoms_A": [["Hf", -0.189, 4.952, 5.846], ["Al", 4.53, 4.93, 6.326], ["Al", 6.475, 2.999, 5.545], ["Al", 2.21, 3.855, 6.783], ["Al", 2.049, 5.615, 9.353], ["Al", 6.635, 4.763, 8.121], ["Hf", 4.236, 3.664, 9.057], ["Al", 0.103, 3.683, 8.577], ["Al", 6.511, 6.798, 6.426], ["Al", 2.063, 6.593, 6.854], ["Al", 2.416, 5.431, 4.55], ["Al", 6.099, 5.235, 4.205], ["Hf", 4.491, 6.657, 8.416], ["Al", -0.275, 6.531, 8.254], ["Hf", 4.102, 3.302, 4.125], ["Al", 1.329, 3.049, 4.287], ["Hf", 0.067, 1.958, 6.486], ["Al", 4.149, 2.086, 6.648], ["Hf", -0.323, 5.315, 10.777], ["Al", 5.753, 5.569, 10.616], ["Al", 2.088, 1.818, 8.476], ["Al", 6.488, 2.026, 8.046], ["Al", 6.839, 3.186, 10.353], ["Al", 1.675, 3.382, 10.697]], "their_moments_muB": [0.04, 0.0, 0.0, 0.0, 0.0, 0.0, 0.05, 0.0, 0.0, 0.0, 0.0, 0.0, 0.1, 0.0, 0.03, 0.0, 0.09, 0.0, 0.02, 0.0, 0.0, 0.0, 0.0, 0.0]}, "notes_on_the_results": {"doubts": ["An atom moved by 1.4 Å from the ideal cut, so this has partly rebuilt itself, and may no longer have the named faces or the crystal's packing.", "It has moments in r²SCAN, unlike the bulk in these runs. r²SCAN tends to overestimate a metal's moments, so they may be too large or spurious.", "The methods differ by over half on the largest moment, which is part of their spread.", "Its moments gain only 7 meV, on few k-points, and weren't checked on denser ones, which removed some such gains in other wires.", "In PBEsol, RPBE and PBEsol+SOC the conductance changes by over half within 0.1 eV of the chemical potential, so a small error in the levels would move it much."]}, "run_times": ["r²SCAN relaxation of a bulk crystal, in VASP, 2 runs (4 atoms): 52 to 136 s each on 16 vCPUs (AMD EPYC).", "r²SCAN bands of a bulk crystal, in VASP (4 atoms): 878 s on 32 vCPUs (AMD EPYC).", "PBEsol relaxation of a bulk crystal, in VASP, 2 runs (4 atoms): 27 to 42 s each on 16 vCPUs (AMD EPYC, Intel Xeon).", "PBEsol bands of a bulk crystal, in VASP (4 atoms): 510 s on 32 vCPUs (AMD EPYC).", "RPBE relaxation of a bulk crystal, in VASP, 2 runs (4 atoms): 23 to 39 s each on 16 vCPUs (AMD EPYC, Intel Xeon).", "RPBE bands of a bulk crystal, in VASP (4 atoms): 536 s on 32 vCPUs (AMD EPYC).", "PBEsol bands with spin–orbit coupling of a bulk crystal, in VASP (4 atoms): 1,892 s on 32 vCPUs (AMD EPYC).", "PBEsol relaxation of a wire, in VASP, which ended unfinished, 2 runs (24 atoms): 642 to 735 s each on 32 vCPUs (AMD EPYC).", "PBEsol relaxation of a wire, in VASP, 2 runs (24 atoms): 137 to 268 s each on 32 vCPUs (AMD EPYC, Intel Xeon).", "r²SCAN relaxation of a wire, in VASP, 2 runs (24 atoms): 303 to 361 s each on 32 vCPUs (AMD EPYC).", "r²SCAN single point of a wire, in VASP, 5 runs (24 atoms): 262 to 996 s each on 32 vCPUs (AMD EPYC, Intel Xeon).", "r²SCAN bands of a wire, in VASP (24 atoms): 2,112 s on 32 vCPUs (AMD EPYC).", "r²SCAN single point of a bulk crystal, in VASP (4 atoms): 68 s on 16 vCPUs (AMD EPYC).", "PBEsol bands of a wire, in VASP (24 atoms): 588 s on 32 vCPUs (AMD EPYC).", "PBEsol single point of a wire, in VASP (24 atoms): 207 s on 32 vCPUs (AMD EPYC).", "PBEsol single point of a bulk crystal, in VASP (4 atoms): 41 s on 16 vCPUs (AMD EPYC).", "RPBE bands of a wire, in VASP (24 atoms): 1,219 s on 32 vCPUs (AMD EPYC).", "RPBE single point of a wire, in VASP (24 atoms): 156 s on 32 vCPUs (AMD EPYC).", "RPBE single point of a bulk crystal, in VASP (4 atoms): 94 s on 16 vCPUs (AMD EPYC).", "PBEsol bands with spin–orbit coupling of a wire, in VASP (24 atoms): 2,030 s on 32 vCPUs (AMD EPYC)."]}